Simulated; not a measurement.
{"step": "AlCl3* → AlCl2* + Cl*", "covered_by": "(Cp)*, 6 in the cell, or 3.7 a nm²", "abbreviations": {"Cp": "cyclopentadienyl, C5H5"}, "face": "NiAl(110)", "about": "Part of a network of reactions for the thermal atomic layer deposition of NiAl on itself. The slab was cut from the crystal at rev-vdW-DF2's lattice (a = 2.881 Å), and is 6.2 Å thick, with its lowest 50% of atoms held and Al and Ni outermost. In rev-vdW-DF2 it had the lowest surface energy of 8 endings of 5 low-index faces that aren't polar, each in its smallest cell, at chemical potentials midway between those of the film's equilibria with its two neighbouring solids. In rev-vdW-DF2's tests of this slab with Cl, CO and an adatom, a finer k-mesh than the energies' moved an energy of adsorption by up to 0.02 eV (1.2%), a wider cell (where the site was the same) by 0.01 eV (1.1%), and more held layers by 0.04 eV (2.9%), where the percentages are of those energies' mean size.", "method": "Plane-wave PAW DFT in our DFT code. rev-vdW-DF2 made the structures and vibrations, from starts that learned potentials proposed, and r²SCAN+rVV10, optB88-vdW and RPBE are single points on those structures. optB88-vdW is close kin to rev-vdW-DF2, so their agreement shows little. RPBE has no dispersion, so it binds large fragments too weakly, to the slab and to each other. A star marks what is adsorbed. Energies are electronic, with no zero-point energy unless they say so. PET-MAD ran with D3 dispersion. The slab is Al56Ni56, with its lowest 56 atoms held, in a cell of 1.64 nm² by 25 Å, with a dipole correction. Its k-mesh is 2×2 shifted for structures and 3×3 for energies, which are extrapolated from a Gaussian smearing of 0.2 eV. Each energy had a search for lower electronic states. rev-vdW-DF2's also tested for a magnet, and the other methods have spin only where it found one. In a bond or a structure the slab's atoms are marked (s) and the layer's (l), and z is from the slab's highest atom under the layer alone. Atoms count as bonded within 1.22 times the sum of their covalent radii plus 0.1 Å, and hollows of different stacking aren't told apart. Wavenumbers are with the slab held still, so by the reduced mass the stretch of a bond to one of its atoms is too low, by up to about half where that atom is much the lighter. The layer is held still too, so the stretch of a heavy atom's bond to one of its light atoms can be several times too low. The layer's copies are spectators, and whatever the equation names is added to them. Every structure has that same count, which stay whole on the slab but are arranged anew, and its energy is taken against the layer alone, as its own search arranged it, which needn't be the lowest way. What is added can squeeze the spectators into the rest of a small cell, which can cost more than on a wide face at this coverage. Only a metal atom that is added, bare or in a complex, may bond to spectators, and not if one of its ligands is their like. Any other bond to one counts as another species, and so as another step. Whether such a layer would form, or last at a process's temperature, isn't tested here. Each reactant and product is at its lowest found, in a cell of its own with the whole layer. But AlCl3* was sought by landing the free molecule, so a lower form may lie behind a barrier. A path may pass through such a form, and the values still count from the given one.", "the_layer_alone_in_rev-vdW-DF2": {"copies_by_their_bonds": {"C to 1 Al (×2); C to 1 Ni": 3, "C to 1 Al; C to 1 Ni": 2, "C to 1 Al (×2); C to 1 Al and 1 Ni": 1}}, "search": "The learned potential PET-MAD began 18 scans and 40 guesses with the bonds half made, tried tops in 64 further arrangements of the spectators, and refined the lowest. DFT tried 2 of its lowest paths, and a lower one may exist. Moves between sites, of the spectators too, are taken to be faster than the step.", "known_errors": ["Against 15 barriers of small molecules on Ru, Rh, Ir and NiAl, derived from measurements (three are those of functionals that match molecular beams, one of them RPBE), the mean absolute error was 0.41 eV (46% of the mean size) in rev-vdW-DF2, 0.50 (55%) in r²SCAN+rVV10, 0.35 (39%) in optB88-vdW and 0.16 (18%) in RPBE. On average rev-vdW-DF2 put the 7 from the gas 0.56 eV (77%) too low, the 5 splittings on the surface 0.29 eV (31%) too low and the 3 recombinations 0.28 eV (22%) too high. In rev-vdW-DF2, 29 differences between them of over 0.2 eV (0.87 on average) were 58% off, and 86% had the right sign. So rev-vdW-DF2 missed our pass mark (0.2 eV and 25%, with differences under 50% off and 85% right in sign). RPBE met it. Trends between faces are barely tested. No measured case had a halogen, a precursor or a large ligand, or was on Mo or a silicide.", "In all 26 whole reactions that were checked against tabulated enthalpies (of metal halides, carbonyls and RuO₄), all four methods put the way from the gaseous precursor to the film too far uphill, by a mean 1.6 to 1.9 eV a molecule (47% to 57% of the mean size). Their spread doesn't show this error, and how it's shared among the steps is unknown.", "That check is of clean faces. Among spectators only two values were checked, water's binding among O on Ru and CO's barrier to burning among O on Rh (with 0.44 of a layer, against the measured 0.5), and the mean absolute error was 0.18 eV (20% of the mean size) in rev-vdW-DF2, 0.33 (37%) in r²SCAN+rVV10, 0.18 (21%) in optB88-vdW and 0.27 (30%) in RPBE. These are too few for a pass.", "A lower arrangement may exist. A fragment that is no step's reactant has seldom had such a start.", "Of 161 random states and tops on covered faces, a search twice as long from another seed found one lower by over 0.1 eV for 29 (18%), by 1.12 eV at most, and only a higher one for 25. It found one for 1 of the 2 that had none.", "In 14 random cases with no spin in the narrower cells, VASP's r²SCAN+rVV10 gave the saddles' heights over their two ends within 0.008 eV of this program's on average (1.0% of their mean size), and 0.04 eV at worst."], "outcome": "The top is a saddle that was converged on DFT's forces, with a negative curvature along its mode. DFT relaxations from its two sides gave the structures before and after it. Those could stop at 0.05 eV/Å, so either may be a shelf and no true minimum.", "top_above_the_reactants_eV": {"covered": {"rev-vdW-DF2": 1.17, "r²SCAN+rVV10": 1.06, "optB88-vdW": 1.31, "RPBE": 2.03, "range": "0.97 eV, 70% of their mean size (0.25 eV without RPBE)"}, "clean": {"rev-vdW-DF2": 0.35, "r²SCAN+rVV10": 0.31, "optB88-vdW": 0.4, "RPBE": 0.47}}, "top_above_the_free_molecule_eV": {"covered": {"rev-vdW-DF2": -0.01, "r²SCAN+rVV10": -0.23, "optB88-vdW": 0.0, "RPBE": 1.6, "range": "1.83 eV, 398% of their mean size (0.23 eV without RPBE)", "signs": "differ, but only by RPBE's"}, "clean": {"rev-vdW-DF2": -1.34, "r²SCAN+rVV10": -1.52, "optB88-vdW": -1.33, "RPBE": -0.32}}, "rise_of_the_top_from_the_clean_face_eV": {"rev-vdW-DF2": 1.33, "r²SCAN+rVV10": 1.29, "optB88-vdW": 1.33, "RPBE": 1.92, "range": "0.63 eV, 43% of their mean size (0.04 eV without RPBE)", "signs": "agree"}, "rates": {"about": "By transition-state theory, at kT/h over the highest in free energy of the top and the two sides, with no tunnelling, diffusion or count of equivalent paths. Where two fragments meet, a constant is per site, and is to be multiplied by both coverages. The adsorbate's atoms vibrate harmonically on a rigid slab, with imaginary modes and those under 50 cm⁻¹ raised to that, which understates the entropy of what is loosely bound. They leave out the layer's own vibrations and the entropy of its arrangements. The products apart have no energy here, so no rise to them is counted.", "°C": [200, 300, 400], "forward": {"rev-vdW-DF2_zero_point_change_to_the_top_eV": -0.01, "rev-vdW-DF2_prefactor_over_the_top_at_300_°C_per_s": "5.7e+11", "log10_rate_constant_per_s": {"rev-vdW-DF2": [-0.6, 1.6, 3.1], "r²SCAN+rVV10": [0.6, 2.5, 3.9], "optB88-vdW": [-2.1, 0.3, 2.0], "RPBE": [-9.7, -6.0, -3.3], "range": [10.3, 8.5, 7.2], "range_without_RPBE": [2.7, 2.2, 1.9]}}, "from_the_gas": {"about": "Of an ideal gas that is trapped at every collision, and then either leaves or takes this step, on 15 sites a nm². It assumes a free way to where the path begins, which may be a ready hole in the layer, so the real chance may be orders of magnitude lower.", "collisions_per_site_and_s_at_10_Pa": [7000.0, 6400.0, 5900.0], "log10_chance_per_collision_if_the_way_in_is_free": {"rev-vdW-DF2": [-5.3, -5.1, -4.9], "r²SCAN+rVV10": [-2.9, -3.1, -3.3], "optB88-vdW": [-5.3, -5.1, -4.9], "RPBE": [-22.3, -19.2, -16.9], "range": [19.4, 16.1, 13.6], "range_without_RPBE": [2.4, 2.0, 1.6]}}}, "in_rev-vdW-DF2": {"apart": {"AlCl3*": "it lies clear of the slab; Al to a spectator's C"}, "along_the_path": {"before": {"eV_against_the_top_on_the_structures_mesh": -0.25, "parting_Al1–Cl3_Å": 2.28, "bonded": "Al to 2 Al and 2 Ni; Cl to 1 Ni; Cl to 1 Al"}, "top": {"eV_against_the_top_on_the_structures_mesh": 0.0, "parting_Al1–Cl3_Å": 3.82, "bonded": "Al to 2 Al and 1 Ni; Cl to 1 Al and 1 Ni; Cl to 1 Al"}, "after": {"eV_against_the_top_on_the_structures_mesh": -0.06, "parting_Al1–Cl3_Å": 4.0, "bonded": "Al to 2 Al and 1 Ni; Cl to 1 Al and 1 Ni; Cl to 1 Al; Al to a spectator's C"}}, "at_the_top": {"bonds_to_the_slab_Å": {"Al1–Ni(s)": [2.28], "Al1–Al(s)": [3.05, 3.11], "Cl3–Ni(s)": [2.34], "Cl3–Al(s)": [2.34], "Cl4–Al(s)": [2.77]}, "own_bonds_Å": {"Al1–Cl2": 2.16, "Al1–Cl4": 2.21}, "bader_charge_e": -0.37, "bader_charges_e": {"Al1": 1.97, "Cl2": -0.81, "Cl3": -0.71, "Cl4": -0.82}, "work_function_eV": {"the_layer_alone": 3.99, "with_it": 4.34}, "wavenumbers_cm-1": "39 67 96 107 116 126 144 178 217 232 411 476", "to_the_nearest_spectators_Å": ["Cl3–H(l) 2.42", "Cl2–H(l) 2.49", "Al1–C(l) 2.76"], "structure_Å": "Al1 0.00 0.00 2.06; Cl2 0.58 -1.28 3.70; Cl3 3.61 1.24 1.77; Cl4 0.41 2.05 2.75; Al(s) 0.11 2.26 0.01; Al(s) -2.22 0.57 -0.05; Ni(s) 0.09 -0.26 -0.20; Al(s) 4.87 0.50 -0.06; Ni(s) 2.45 1.44 -0.24; H(l) 5.69 2.40 2.15; H(l) 1.49 -3.02 2.17; C(l) -2.39 0.35 3.40"}}, "notes": ["AlCl3* is bound differently on the clean face (Al to 2 Al and 1 Ni; Cl to 1 Al (×2)), so the two faces' values are of unlike states.", "Some of the clean face's values are from a cell of another width."], "doubts": ["The barrier to getting through the layer from the gas has no estimate here, and may be what limits this step.", "Some of these results are doubtful; see the notes after them."], "notes_on_the_results": {"doubts": ["In rev-vdW-DF2 1 of 5 starts of AlCl3* didn't stay as they were. The lowest of those bonded to a spectator, or changed or pushed off one, 0.37 eV below the given state, which may be short-lived.", "On a rigid slab the saddle has no imaginary mode, so its lowest one is left out of the rates."]}, "run_times": ["a search for a fragment's layers with the learned potential PET-MAD (212 atoms): 7,617 s on 16 vCPUs (AMD EPYC).", "anneals by molecular dynamics, and relaxations with a learned potential, and not DFT (172 atoms): 111 s on one shared H100.", "relaxations with a learned potential, and not DFT (172 atoms): 2 s on one shared H100.", "rev-vdW-DF2 relaxation of a slab in our DFT code, 4 runs (172 atoms): 369 to 647 s each on 16 vCPUs (AMD EPYC).", "rev-vdW-DF2 single point on a slab in our DFT code, with a search for lower electronic states, 3 runs (172 to 176 atoms): 143 to 501 s each on 16 vCPUs (AMD EPYC, Intel Xeon).", "a search for a fragment's poses with the learned potential PET-MAD (116 atoms): 1,309 s on 16 vCPUs (Intel Xeon).", "a search for a step's saddles with the learned potential PET-MAD, 2 runs (116 to 176 atoms): 1,038 to 4,148 s each on 16 vCPUs (Intel Xeon).", "a search for a fragment's poses among spectators with the learned potential PET-MAD (176 atoms): 2,746 s on 16 vCPUs (Intel Xeon).", "rev-vdW-DF2 search for a saddle and its ends in our DFT code, with the learned potential PET-MAD choosing the steps (176 atoms): 820 s on 16 vCPUs (AMD EPYC).", "r²SCAN+rVV10 single point on a slab in our DFT code, with a search for lower electronic states, 2 runs (172 to 176 atoms): 277 to 325 s each on 16 vCPUs (AMD EPYC).", "optB88-vdW single point on a slab in our DFT code, with a search for lower electronic states, 2 runs (172 to 176 atoms): 95 to 107 s each on 16 vCPUs (AMD EPYC).", "RPBE single point on a slab in our DFT code, with a search for lower electronic states, 2 runs (172 to 176 atoms): 63 to 81 s each on 16 vCPUs (AMD EPYC).", "rev-vdW-DF2 force constants of an adsorbate by finite differences in our DFT code (176 atoms): 1,372 s on 16 vCPUs (Intel Xeon)."]}